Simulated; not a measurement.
{"formula": "Y2NiRuZn", "space_group": "Imm2", "property": "plasma frequency and Fermi velocity", "method": {"name": "r²SCAN", "program": "The DFT code and BoltzTraP2 26.3.1", "known_error": "In our tests on 28 metals, its plasma frequencies missed the measured ones by 13% in the median and were mostly too high, most of all in the magnets Fe and FeSn, at 1.7 and 2.6 times the measured."}, "notes": ["BoltzTraP2 interpolated the bands from 331 irreducible k-points. The sums over the Fermi surface are at 300 K, without spin–orbit coupling. The plasma frequency is Drude's, unscreened. All electrons are taken to have one mean free path λ, which isn't calculated. Correlations that make electrons heavier are left out."], "values": {"plasma_frequency_eV": 3.48, "rms_fermi_velocity_1e5_m_per_s": 3.68, "resistivity_times_mean_free_path_1e-16_ohm_m2": 16.2, "lowest_plasma_frequency_eV": 3.12, "highest_plasma_frequency_eV": 4.02, "resistivity_times_mean_free_path_along_best_axis_1e-16_ohm_m2": 11.9, "resistivity_times_mean_free_path_along_worst_axis_1e-16_ohm_m2": 21.2}, "structure": {"cell": {"a": 4.118, "b": 8.27, "c": 5.604}, "sites": [["Y", "4d", 0, 0.2938, 0], ["Ni", "2a", 0, 0, 0.2585], ["Ru", "2a", 0, 0, 0.7038], ["Zn", "2b", 0, 0.5, 0.494]], "relaxed_in": "r²SCAN", "starting_structure": "a calculated one from the Open Quantum Materials Database"}, "ground_state": {"method": "r²SCAN", "program": "dft", "energy_above_hull_meV_per_atom": 0, "magnetic_order": "none"}, "notes_on_the_results": {"notes": ["The plasma frequency is 4.02 eV along a, 3.21 along c and 3.12 along b, with a root mean square of 3.48. On their own k-mesh, these sums have 0.65 states per eV and atom at the Fermi level.", "The resistivity times λ is 11.9 × 10⁻¹⁶ Ω m² along a, 18.7 along c and 21.2 along b, with a harmonic mean of 16.2."]}, "run_times": {"this_property": ["r²SCAN single point with band energies, 3 runs (5 atoms, 576 k-points): from 23 s (bands at 152 k-points) to 32 s (bands at 331 k-points) on 4 vCPUs (AMD EPYC), summing to 83 s.", "BoltzTraP2, band interpolation and Boltzmann transport, 2 runs (5 atoms, 5 bands): 5 s (152 irreducible k-points) and 6 s (331 irreducible k-points) on 4 vCPUs (AMD EPYC).", "Together these used 6.3 vCPU-minutes."]}}